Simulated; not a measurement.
{"formula": "Tl6MnBr8", "space_group": "Fm-3m", "property": "refractive index and optical absorption", "method": {"name": "r²SCAN+U+rVV10 by independent particles, moved to HSE06's gap, without excitons, local fields, phonons or spin–orbit coupling", "program": "dft", "known_error": "We have no test on magnets, and in our tests on 54 other crystals with direct gaps over 1.2 eV, it missed the refractive index measured below the gap by 3% on average."}, "notes": ["In a magnet one shift for all transitions is crude, and those within an ion's own shell, which colour many such crystals, are missing.", "The onsets share the error of HSE06's gap. In our tests on 44 magnetic insulators of 3d metals, HSE06 missed the measured gap, mostly an edge of absorption, by 0.7 eV on average, and was usually too wide.", "The remaining notes are on the crystal's structure and ground state.", "In our tests on five chlorides and bromides, the gap in r²SCAN with a U was up to 1.5 eV too narrow.", "With spin–orbit coupling a gap in r²SCAN+U+rVV10 is usually too narrow, so it needn't be nearer the real one than the gap without.", "r²SCAN+U+rVV10 can choose the wrong magnetic order, or give one to a crystal that really has none."], "caution": "Some of these results are doubtful; see the notes after them.", "values": {"refractive_index_at_long_wavelengths": 2.08, "electronic_permittivity": 4.33, "refractive_index_at_589_nm": 2.18, "abbe_number": 14, "onset_of_direct_absorption_at_1_per_μm_eV": 3.11, "onset_above_band_gap_eV": 0.14, "onset_of_direct_absorption_at_10_per_μm_eV": 3.86, "direct_absorption_at_589_nm_per_μm": 0, "efficiency_of_an_ideal_solar_cell_0.5_μm_thick_by_direct_absorption_percent": 3.5}, "structure": {"cell": {"a": 13.055}, "sites": [["Tl", "24d", 0, 0.25, 0.25], ["Mn", "4a", 0, 0, 0], ["Br", "8c", 0.25, 0.25, 0.25], ["Br", "24e", 0.2095, 0, 0]], "relaxed_in": "r²SCAN+U+rVV10 (U = 1.7 eV on Mn)", "starting_structure": "a calculated one, made by putting other elements into a structure from the Materials Project or the Crystallography Open Database and relaxing it with the learned potential PET-OMat"}, "ground_state": {"method": "r²SCAN+U+rVV10", "program": "dft", "energy_above_hull_meV_per_atom": 55, "magnetic_order": "antiferromagnetic", "kind_of_order_is_decided_in_this_method": false}, "notes_on_the_results": {"notes": ["Every transition is moved up by 0.42 eV, which makes the least direct gap 2.97 eV, as in HSE06. That is also its band gap.", "The transition across r²SCAN+U+rVV10's least direct gap is allowed: its Kane energy 2|p|²/m is 2.18 eV, as a mean over polarisations. That is summed over the 3 transitions within about 0.03 eV of the lowest.", "Up to 10 eV, the mean ε₂, smoothed by 0.1 eV, has peaks of 8.9 at 5.7 eV and 3.4 at 9.2 eV.", "Sunlight (AM1.5G) offers 2.1 mA/cm² above the band gap of 2.97 eV, of which a film 500 nm thick on a mirror, with no reflection at its front, absorbs 1.5. With only the radiative loss of a perfect absorber with that gap, a film's efficiency would be 3.5%.", "Spin–orbit coupling, which is left out, narrows the band gap by an estimated 0.26 eV, and may move the onsets by as much. The Abbe number would be lower, with the edge so near to blue light.", "The remaining notes are on the crystal's structure and ground state.", "The magnetic order is undecided, since the lowest states are too close to rank with confidence. The spins lie 9.2 Å or more apart and hardly couple, so they would be paramagnetic at all but the lowest temperatures.", "The gap depends on the order: in r²SCAN+U+rVV10 and on the same k-points, another state, with a net moment of 5.0 μB per formula unit, has a gap that is 0.06 eV narrower.", "The ground state's band edges weren't searched for again with spin–orbit coupling, so its gap with that may be too wide."]}, "run_times": {"this_property": ["HSE06 single point with band energies (30 atoms, 8 k-points, bands at 1 k-point, spin-polarised): 55 s on 32 vCPUs (Intel Xeon).", "PBEsol+U single point (30 atoms, 4 k-points, spin-polarised): 19 s on 4 vCPUs (Intel Xeon).", "HSE06 single point (30 atoms, 8 k-points, spin-polarised): 54 s on 32 vCPUs (Intel Xeon).", "r²SCAN+U+rVV10 single point with independent-particle optics (30 atoms, 32 k-points, 346 bands, k·p interpolation between the k-points, spin-polarised): 3.8 min on 16 vCPUs (Intel Xeon).", "r²SCAN+U+rVV10 single point with independent-particle optics (30 atoms, 32 k-points, 1 k-point for the optics, 84 empty bands, spin-polarised): 70 s on 16 vCPUs (Intel Xeon).", "Together these used 2.3 vCPU-hours."]}}